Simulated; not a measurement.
{"formula": "ScZrCoIr", "space_group": "F-43m", "property": "Bader charges", "method": {"name": "r²SCAN, with Bader's analysis of the density", "program": "our DFT code", "known_error": "In our tests on over 100 crystals, our DFT code's and VASP's mean charges of an element differed by 0.01 e in the median, and by about 0.3 e at most, in perchlorates, where our DFT code's match a calculation with all the electrons."}, "notes": ["A Bader charge is not an oxidation state: in a salt it's usually smaller, and in an alloy it also counts how the atoms share the space.", "Our own script averages the atoms' charges, and gives any maximum of the density on a bond between two like atoms of a non-metal or metalloid to those atoms.", "Electrons between the atoms, as in an electride, count as an atom's unless the density has a maximum there.", "The values leave out spin–orbit coupling.", "The remaining notes are on the crystal's structure and ground state.", "r²SCAN can give a metal moments that are too large, or that the real one lacks, and can choose the wrong order."], "values": {"mean_charges_e": {"Sc": 1.58, "Zr": 1.59, "Co": -0.78, "Ir": -2.38}, "mean_basin_volumes_Å3": {"Sc": 10.0, "Zr": 13.4, "Co": 17.0, "Ir": 26.8}}, "structure": {"cell": {"a": 6.455}, "sites": [["Sc", "4a", 0, 0, 0], ["Zr", "4b", 0.5, 0.5, 0.5], ["Co", "4c", 0.25, 0.25, 0.25], ["Ir", "4d", 0.75, 0.75, 0.75]], "relaxed_in": "r²SCAN", "starting_structure": "a calculated one from the Alexandria database"}, "ground_state": {"method": "r²SCAN", "program": "our DFT code", "energy_above_hull_meV_per_atom": 0, "magnetic_order": "ferromagnetic"}, "run_times": {"this_property": ["Our DFT code, r²SCAN single point with Bader charges (4 atoms, 15×15×15 k-mesh, spin-polarised): 54 s on 4 vCPUs (AMD EPYC)."]}}